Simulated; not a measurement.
{"formula": "(NH4)3(HSO4)(SO4)", "space_group": "C2", "property": "spin–orbit splittings at the band edges", "method": {"name": "r²SCAN with spin–orbit coupling", "program": "dft", "known_error": "In our tests on 11 semiconductors with no atom heavier than tellurium, r²SCAN's split-off energies were typically 5% under the measured ones (in Carrier and Wei, arXiv:cond-mat/0403409), while its gaps are usually too narrow, and its spin splittings have had only one test against measurement (Sakano et al., arXiv:1205.3005)."}, "notes": ["The bands, and so the gap, were made self-consistent with spin–orbit coupling, with no atom moved.", "Coordinates of k are in the reciprocal axes of the conventional cell.", "The remaining notes are on the crystal's structure and ground state.", "In a crystal of molecules, the gap in r²SCAN+rVV10 was typically 35 to 45% narrower than by G₀W₀ in our tests."], "caution": "The crystal's structure or ground state is in some doubt; see the notes after the results.", "structure": {"cell": {"a": 15.013, "b": 5.769, "c": 10.251, "beta": 96.96}, "sites": [["N", "2a", 0, 0, 0], ["N", "2b", 0, 0.4684, 0.5], ["N", "4c", 0.1313, 0.9989, 0.3592], ["N", "4c", 0.1996, 0.5139, 0.8907], ["H", "4c", 0.0256, 0.8957, 0.9333], ["H", "4c", 0.0494, 0.37, 0.5523], ["H", "4c", 0.0296, 0.5672, 0.4348], ["H", "4c", 0.0503, 0.1049, 0.0452], ["H", "4c", 0.0655, 0.966, 0.373], ["H", "4c", 0.1435, 0.916, 0.2734], ["H", "4c", 0.138, 0.1758, 0.3507], ["H", "4c", 0.1795, 0.6841, 0.8825], ["H", "4c", 0.1703, 0.4343, 0.9652], ["H", "4c", 0.1802, 0.4293, 0.8034], ["H", "4c", 0.173, 0.9361, 0.4376], ["H", "4c", 0.2271, 0.4341, 0.3465], ["H", "4c", 0.2324, 0.0056, 0.0888], ["S", "4c", 0.0976, 0.5184, 0.1785], ["S", "4c", 0.1369, 1.0198, 0.6911], ["O", "4c", -0.0001, 0.5309, 0.8357], ["O", "4c", 0.0521, 0.9293, 0.6276], ["O", "4c", 0.139, 0.7319, 0.1333], ["O", "4c", 0.1314, 0.4901, 0.3242], ["O", "4c", 0.1507, 0.9903, 0.8332], ["O", "4c", 0.1308, 0.314, 0.1101], ["O", "4c", 0.153, 0.2598, 0.6513], ["O", "4c", 0.2084, 0.8667, 0.63]], "relaxed_in": "r²SCAN+rVV10", "starting_structure": "a calculated one from the Materials Cloud three-dimensional crystals database, as copied in the data set Massive Atomic Diversity"}, "values": {"r²SCAN_gap_without_the_coupling_eV": 5.77, "r²SCAN_gap_with_the_coupling_eV": 5.77, "valence_top_at": "near k = (1, 0, −0.33)", "conduction_bottom_at": "Γ", "valence_spin_splitting_meV": 0, "valence_spin_splitting_coefficient_α_eV_Å": "under 0.05", "conduction_spin_splitting_meV": 0, "conduction_spin_splitting_coefficient_α_eV_Å": "under 0.05"}, "ground_state": {"method": "r²SCAN+rVV10", "program": "dft", "energy_above_hull_meV_per_atom": 13, "magnetic_order": "none"}, "notes_on_the_results": {"notes": ["Without the coupling, neither edge is a threefold level that lies clear of the other bands, so no split-off energy is given.", "Spins at the valence edge: the band's two branches lie within 1 meV of each other. Near the zone-boundary point k = (1, 0, −0.5) they have no splitting that is linear in k, or one with a coefficient under 0.05 eV Å.", "Spins at the conduction edge: the band's two branches lie within 1 meV of each other. Near Γ they have no splitting that is linear in k, or one with a coefficient under 0.05 eV Å.", "The remaining notes are on the crystal's structure and ground state.", "The crystal's relaxation moved far from the starting structure.", "The crystal lies 13 meV per atom above another structure of this formula, in space group P-1."]}, "run_times": {"this_property": ["r²SCAN single point, 2 runs (52 atoms): 8 s (24 k-points) and 22 s (108 k-points) on 16 vCPUs (AMD EPYC).", "r²SCAN single point with band energies, 2 runs (52 atoms, 24 k-points): 12 s (bands at 35 k-points) and 29 s (bands at 64 k-points) on 16 vCPUs (AMD EPYC).", "r²SCAN+SOC single point with band energies (52 atoms, 24 k-points, with a search for the band edges over many further k-points): 94 s on 16 vCPUs (AMD EPYC).", "Together these used 44 vCPU-minutes."]}}